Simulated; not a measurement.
{"formula": "Mg3In2F8", "space_group": "C2/m", "property": "orbital make-up of the electronic states", "method": {"name": "r²SCAN+rVV10, with Löwdin's projections of the states", "program": "our DFT code", "known_error": "In our tests on 61 crystals, our DFT code and VASP agreed within 0.05 eV on a centre and 1 point on a share nine times in ten, but another choice of orbitals often changes a share by 10 to 60% of itself, and typically moves a centre by 0.1 eV, or by 0.3 for an early metal's d and 0.7 for a metal's p."}, "notes": ["Our DFT code projects the states on free atoms' orbitals, made orthogonal by Löwdin's method, and our own script averages over energy, so counts and shares are approximate.", "A shell's centre is the mean energy of the middle 80% of its filled states, over all its element's atoms, and its marks are the means around their 10% and 90% points. Its count includes its share of the bonds, so a formally empty shell has one too.", "What a shell has below the lowest energy that is counted, as in the 2s bands of N, O and F, is left out, so its count can be short.", "Energies are from the valence-band top, and states are counted down to −12 eV, or −17 for In 5s. A shell may have gaps between its marks, so its centre is a mean and needn't be a level. Weight in a distant band can pull a mark far out, and the centre too.", "The shares of the highest filled and the lowest empty state are means over any states that are degenerate with them. Those within 0.3 eV can differ, since a flatter band nearby can outweigh that state.", "The rest of the states lies in shells that aren't named, such as most elements' outer s, or in no orbital, as between the atoms. Most metals' empty p shells aren't projected on, so their neighbours' counts and shares take in part of that weight.", "These states are calculated without spin–orbit coupling, which would split In 5p.", "The remaining notes are on the crystal's structure and ground state.", "The gap of a halide in r²SCAN+rVV10 is typically 25 to 35% too narrow, by our tests."], "structure": {"cell": {"a": 14.447, "b": 5.971, "c": 5.167, "beta": 109.3}, "sites": [["Mg", "2a", 0, 0, 0], ["Mg", "4h", 0, 0.2558, 0.5], ["In", "4i", 0.3115, 0, 0.8328], ["F", "4i", 0.071, 0, 0.3971], ["F", "4i", 0.4184, 0, 0.5617], ["F", "8j", 0.076, 0.2389, 0.8963]], "relaxed_in": "r²SCAN+rVV10", "starting_structure": "a calculated one from the Alexandria database"}, "values": {"filled_shells": {"In 5s": {"electrons_per_atom": 1.8, "centre_eV": -1.56, "lower_mark_eV": -6.1, "upper_mark_eV": -0.3}, "In 5p": {"electrons_per_atom": 0.5, "centre_eV": -3.29, "lower_mark_eV": -6.1, "upper_mark_eV": -0.6}, "F 2p": {"electrons_per_atom": 5.8, "centre_eV": -4.9, "lower_mark_eV": -6.3, "upper_mark_eV": -3.9}}, "shares_within_0.3_eV_of_the_valence_band_top_percent": {"In 5s": 78, "F 2p": 13, "In 5p": 6, "the rest": 3}, "shares_within_0.3_eV_of_the_conduction_band_bottom_percent": {"In 5p": 87, "F 2p": 6, "In 5s": 1, "the rest": 5}, "shares_of_the_highest_filled_state_percent": {"In 5s": 83, "F 2p": 13, "In 5p": 3, "the rest": 1}, "shares_of_the_lowest_empty_state_percent": {"In 5p": 88, "F 2p": 6, "the rest": 6}}, "ground_state": {"method": "r²SCAN+rVV10", "program": "our DFT code", "energy_above_hull_meV_per_atom": 83, "magnetic_order": "none"}, "run_times": {"this_property": ["Our DFT code, r²SCAN+rVV10 single point with density of states (13 atoms, 5×5×5 k-mesh, 1,200-point k-mesh for the density of states): 23 s on 16 vCPUs (AMD EPYC)."]}}